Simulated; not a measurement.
{"formula": "Sc3SbO7", "space_group": "C222_1", "property": "refractive index and optical absorption", "method": {"name": "r²SCAN by independent particles, moved to HSE06's gap, without excitons, local fields, phonons or spin–orbit coupling", "program": "dft", "known_error": "In our tests on 54 crystals with direct gaps over 1.2 eV, it missed the refractive index measured below the gap by 3% on average, while Abbe numbers were about a quarter too high, and absorption near the edge was often only half the measured."}, "notes": ["If p, d or f levels of Sb form a band edge, spin–orbit coupling mixes them, which can brighten a weak or forbidden transition, though not one that parity forbids, and can shrink the spread between polarisations.", "Coordinates of k are in the reciprocal axes of the conventional cell.", "The remaining notes are on the crystal's structure and ground state.", "The gap in r²SCAN is typically 20 to 30% too narrow, by our tests."], "values": {"refractive_index_at_long_wavelengths": 1.99, "electronic_permittivity": 3.98, "refractive_index_at_589_nm": 2.03, "refractive_index_at_589_nm_by_polarisation": {"along a": 2.03, "along b": 2.04, "along c": 2.02}, "birefringence_at_long_wavelengths": 0.019, "birefringence_at_589_nm": 0.02, "abbe_number": 40, "onset_of_direct_absorption_at_1_per_μm_eV": 5.73, "onset_above_band_gap_eV": 0.51, "onset_of_direct_absorption_at_10_per_μm_eV": 6.03, "direct_absorption_at_589_nm_per_μm": 0, "efficiency_of_an_ideal_solar_cell_0.5_μm_thick_by_direct_absorption_percent": 0.0}, "structure": {"cell": {"a": 7.142, "b": 9.998, "c": 7.087}, "sites": [["Sc", "4a", 0.0268, 0, 0], ["Sc", "8c", 0.2326, 0.2635, 0.7546], ["Sb", "4a", 0.5009, 0, 0], ["O", "4b", 0, 0.1282, 0.25], ["O", "4b", 0, 0.5812, 0.25], ["O", "4b", 0, 0.857, 0.25], ["O", "8c", 0.1942, 0.3681, 0.0399], ["O", "8c", 0.2096, 0.3755, 0.4679]], "relaxed_in": "r²SCAN", "starting_structure": "a calculated one from the Alexandria database"}, "ground_state": {"method": "r²SCAN", "program": "dft", "energy_above_hull_meV_per_atom": 58, "magnetic_order": "none"}, "notes_on_the_results": {"notes": ["Every transition is moved up by 1.30 eV, which makes the least direct gap 5.38 eV, as in HSE06. The band gap in HSE06 is 5.22 eV, and without phonons nothing is absorbed between the two.", "The transition across r²SCAN's least direct gap, at the zone-boundary point k = (0, 1, 0), is forbidden or nearly so: its Kane energy 2|p|²/m is under 0.01 eV. The first transition at that point whose mean Kane energy is 1 eV or more lies 1.02 eV higher.", "Direct absorption that is under 1 per μm, but can still matter in a thick piece, begins at the least direct gap of 5.38 eV.", "Some polarisation reaches 1 per μm at 5.70 eV, and at 5.82 eV all of them do, a spread of 0.13 eV. By axis, it is first reached at 5.72 eV along a, 5.82 eV along b and 5.70 eV along c.", "Up to 12 eV, the mean ε₂, smoothed, has peaks of 6.2 at 7.9 eV and 6.6 at 9.5 eV.", "The onsets share the error of HSE06's gap. In our tests on crystals other than halides to which it gave 4 to 6 eV, HSE06 missed 14 measured band gaps by 0.4 eV on average, nearly always too narrow, and 28 edges of absorption by as much, either way."]}, "run_times": {"this_property": ["HSE06 single point with band energies (22 atoms, 3×3×3 k-mesh, bands at 7 k-points): 49 s on 16 vCPUs (AMD EPYC).", "r²SCAN single point with independent-particle optics, 2 runs (22 atoms, 60 k-points): 35 s (1 k-point for the optics, 66 empty bands) and 7.7 min (89 empty bands) on 4 vCPUs (AMD EPYC).", "Together these used 46 vCPU-minutes."]}}